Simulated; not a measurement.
{"formula": "Sr2ScGaS5", "space_group": "Cmc2_1", "property": "Raman spectrum", "method": {"name": "harmonic modes at Γ, from force constants, Born charges and Raman tensors by perturbation theory in r²SCAN, with Placzek's formula for a powder's areas at 532 nm and 300 K, off resonance", "program": "The DFT code, with our own scripts for the modes, their symmetries and their areas", "known_error": "In our tests on 40 insulators, half of 110 measured Raman lines were met within 1.4%, and nine in ten within 7%; the line of largest area was the one that is measured strongest in 8 of 10 crystals (whose spectra we took from memory), and no efficiency was set against a measured one."}, "notes": ["Strongest means of largest area. Widths aren't calculated, and a narrow line may stand taller.", "Only a few kinds of bond are examined in naming a mode's motion, so it may also stretch others.", "Polar modes are given at their transverse frequencies, with only the Raman area that is scattered within about 15 cm⁻¹ of those. Their longitudinal and oblique waves scatter at other frequencies, and are left out of the lines, the total and the shares.", "Stability away from Γ wasn't calculated.", "The remaining notes are on the crystal's structure and ground state.", "The gap in r²SCAN is typically 20 to 30% too narrow, by our tests."], "caution": "Some of these results are doubtful; see the notes after them.", "values": {"lines_allowed_by_symmetry": 51, "strongest_line_cm-1": 315, "strongest_line_percent_of_area": 14, "strongest_line_efficiency_1e-9_per_cm_per_sr": 250, "total_efficiency_1e-9_per_cm_per_sr": 1700, "lines": [{"frequency_cm-1": 57, "symmetry": "A1", "area_percent_of_strongest": 8, "kinetic_energy_and_motion": "Sr 40%, S 35%, Ga 15%"}, {"frequency_cm-1": 64, "symmetry": "A1", "area_percent_of_strongest": 15, "kinetic_energy_and_motion": "Sr 51%, S 23%, Ga 23%"}, {"frequency_cm-1": 66, "symmetry": "B2", "area_percent_of_strongest": 1, "kinetic_energy_and_motion": "Sr 79%"}, {"frequency_cm-1": 74, "symmetry": "A2", "area_percent_of_strongest": "<1", "kinetic_energy_and_motion": "S 35%, Ga 32%, Sc 19%"}, {"frequency_cm-1": 79, "symmetry": "A2", "area_percent_of_strongest": 7, "kinetic_energy_and_motion": "Sr 64%, S 19%, Ga 17%"}, {"frequency_cm-1": 88, "symmetry": "B2", "area_percent_of_strongest": 13, "kinetic_energy_and_motion": "S 42%, Ga 31%, Sr 21%"}, {"frequency_cm-1": 89, "symmetry": "A2", "area_percent_of_strongest": 1, "kinetic_energy_and_motion": "Sr 83%"}, {"frequency_cm-1": 89, "symmetry": "A1", "area_percent_of_strongest": 22, "kinetic_energy_and_motion": "Sr 45%, Ga 33%, S 18%"}, {"frequency_cm-1": 90, "symmetry": "B1", "area_percent_of_strongest": 20, "kinetic_energy_and_motion": "Sr 40%, Ga 35%, S 22%"}, {"frequency_cm-1": 97, "symmetry": "A1", "area_percent_of_strongest": 2, "kinetic_energy_and_motion": "Sr 61%, S 28%"}, {"frequency_cm-1": 100, "symmetry": "B2", "area_percent_of_strongest": 6, "kinetic_energy_and_motion": "Sr 43%, Ga 28%, S 22%"}, {"frequency_cm-1": 104, "symmetry": "B1", "area_percent_of_strongest": "<1", "kinetic_energy_and_motion": "Sr 86%"}, {"frequency_cm-1": 106, "symmetry": "B2", "area_percent_of_strongest": 2, "kinetic_energy_and_motion": "Sr 69%, Ga 18%"}, {"frequency_cm-1": 115, "symmetry": "B1", "area_percent_of_strongest": "<1", "kinetic_energy_and_motion": "Sc 36%, S 35%, Ga 16%"}, {"frequency_cm-1": 120, "symmetry": "A2", "area_percent_of_strongest": "<1", "kinetic_energy_and_motion": "Sc 37%, Ga 27%, S 25%"}, {"frequency_cm-1": 122, "symmetry": "B2", "area_percent_of_strongest": "<1", "kinetic_energy_and_motion": "Sr 49%, S 35%"}, {"frequency_cm-1": 125, "symmetry": "A1", "area_percent_of_strongest": 3, "kinetic_energy_and_motion": "Sr 54%, S 25%"}, {"frequency_cm-1": 138, "symmetry": "B2", "area_percent_of_strongest": 4, "kinetic_energy_and_motion": "S 33%, Sc 24%, Sr 24%"}, {"frequency_cm-1": 138, "symmetry": "A1", "area_percent_of_strongest": 8, "kinetic_energy_and_motion": "S 49%, Sr 37%"}, {"frequency_cm-1": 159, "symmetry": "A1", "area_percent_of_strongest": 24, "kinetic_energy_and_motion": "Sr 38%, S 34%, Ga 17%"}, {"frequency_cm-1": 173, "symmetry": "A2", "area_percent_of_strongest": 54, "kinetic_energy_and_motion": "S 86%"}, {"frequency_cm-1": 173, "symmetry": "B2", "area_percent_of_strongest": 3, "kinetic_energy_and_motion": "Sr 42%, S 40%"}, {"frequency_cm-1": 177, "symmetry": "B1", "area_percent_of_strongest": 9, "kinetic_energy_and_motion": "S 72%, Sc 25%"}, {"frequency_cm-1": 184, "symmetry": "B1", "area_percent_of_strongest": 6, "kinetic_energy_and_motion": "S 92%"}, {"frequency_cm-1": 187, "symmetry": "B2", "area_percent_of_strongest": 13, "kinetic_energy_and_motion": "S 78%"}, {"frequency_cm-1": 188, "symmetry": "A2", "area_percent_of_strongest": 1, "kinetic_energy_and_motion": "S 83%"}, {"frequency_cm-1": 192, "symmetry": "A1", "area_percent_of_strongest": 1, "kinetic_energy_and_motion": "S 77%"}, {"frequency_cm-1": 198, "symmetry": "A1", "area_percent_of_strongest": 9, "kinetic_energy_and_motion": "S 82%"}, {"frequency_cm-1": 202, "symmetry": "A2", "area_percent_of_strongest": 11, "kinetic_energy_and_motion": "S 84%"}, {"frequency_cm-1": 204, "symmetry": "B2", "area_percent_of_strongest": 7, "kinetic_energy_and_motion": "S 86%"}, {"frequency_cm-1": 204, "symmetry": "B1", "area_percent_of_strongest": 4, "kinetic_energy_and_motion": "S 83%"}, {"frequency_cm-1": 224, "symmetry": "A1", "area_percent_of_strongest": 22, "kinetic_energy_and_motion": "S 82%"}, {"frequency_cm-1": 225, "symmetry": "B2", "area_percent_of_strongest": 4, "kinetic_energy_and_motion": "S 80%"}, {"frequency_cm-1": 233, "symmetry": "B1", "area_percent_of_strongest": 3, "kinetic_energy_and_motion": "S 79%, Sc 20%"}, {"frequency_cm-1": 235, "symmetry": "A2", "area_percent_of_strongest": 14, "kinetic_energy_and_motion": "S 76%, Sc 22%"}, {"frequency_cm-1": 240, "symmetry": "B2", "area_percent_of_strongest": 6, "kinetic_energy_and_motion": "S 84%"}, {"frequency_cm-1": 251, "symmetry": "A1", "area_percent_of_strongest": 8, "kinetic_energy_and_motion": "S 73%, Sc 25%"}, {"frequency_cm-1": 272, "symmetry": "A1", "area_percent_of_strongest": 29, "kinetic_energy_and_motion": "S 79%, Sc 18%"}, {"frequency_cm-1": 281, "symmetry": "B2", "area_percent_of_strongest": 12, "kinetic_energy_and_motion": "S 73%, Sc 16%"}, {"frequency_cm-1": 292, "symmetry": "A1", "area_percent_of_strongest": 10, "kinetic_energy_and_motion": "S 73%, Sc 24%"}, {"frequency_cm-1": 295, "symmetry": "B2", "area_percent_of_strongest": 8, "kinetic_energy_and_motion": "S 89%"}, {"frequency_cm-1": 300, "symmetry": "B1", "area_percent_of_strongest": 29, "kinetic_energy_and_motion": "S 78%, Ga 22%; stretches Ga–S"}, {"frequency_cm-1": 301, "symmetry": "A2", "area_percent_of_strongest": 3, "kinetic_energy_and_motion": "S 78%, Ga 22%; stretches Ga–S"}, {"frequency_cm-1": 314, "symmetry": "B2", "area_percent_of_strongest": 9, "kinetic_energy_and_motion": "S 92%; stretches Ga–S"}, {"frequency_cm-1": 315, "symmetry": "A1", "area_percent_of_strongest": 100, "kinetic_energy_and_motion": "S 78%"}, {"frequency_cm-1": 320, "symmetry": "A1", "area_percent_of_strongest": 59, "kinetic_energy_and_motion": "S 68%, Sc 31%"}, {"frequency_cm-1": 321, "symmetry": "B2", "area_percent_of_strongest": 21, "kinetic_energy_and_motion": "S 66%, Sc 33%"}, {"frequency_cm-1": 327, "symmetry": "A1", "area_percent_of_strongest": 8, "kinetic_energy_and_motion": "S 72%, Ga 20%; stretches Ga–S"}, {"frequency_cm-1": 352, "symmetry": "B2", "area_percent_of_strongest": 14, "kinetic_energy_and_motion": "S 55%, Sc 34%"}, {"frequency_cm-1": 388, "symmetry": "A1", "area_percent_of_strongest": 68, "kinetic_energy_and_motion": "S 68%, Ga 31%; stretches Ga–S"}, {"frequency_cm-1": 406, "symmetry": "B2", "area_percent_of_strongest": 19, "kinetic_energy_and_motion": "S 66%, Ga 33%; stretches Ga–S"}], "optical_modes_by_where_symmetry_allows_them": {"Raman": "9A2", "Raman and infrared": "17A1 + 8B1 + 17B2"}, "mean_electronic_permittivity": 5.37}, "structure": {"cell": {"a": 3.861, "b": 17.436, "c": 12.265}, "sites": [["Sr", "4a", 0, 0.1177, 0], ["Sr", "4a", 0, 0.1299, 0.3634], ["Sc", "4a", 0, 0.2101, 0.6566], ["Ga", "4a", 0, 0.4404, 0.2476], ["S", "4a", 0, 0.0502, 0.6421], ["S", "4a", 0, 0.2919, 0.0191], ["S", "4a", 0, 0.3131, 0.3046], ["S", "4a", 0, 0.3509, 0.678], ["S", "4a", 0, 0.4989, 0.9062]], "relaxed_in": "r²SCAN", "starting_structure": "a calculated one from the Alexandria database"}, "ground_state": {"method": "r²SCAN", "program": "dft", "energy_above_hull_meV_per_atom": 13, "magnetic_order": "none"}, "notes_on_the_results": {"notes": ["The line at 388 cm⁻¹ is 68% as strong as the strongest, so the calculation's error could make them change places.", "In the vibration at 315 cm⁻¹, with the largest move of an atom taken as 0.1 Å, the first-order changes of length include 0.00 to +0.07 Å for Ga–S (2.22 to 2.33 Å long, and changing most at 2.33), −0.03 to +0.05 Å for Sc–S (2.47 to 2.79 Å long, and changing most at 2.56) and −0.07 to +0.02 Å for Sr–S (2.97 to 3.41 Å long, and changing most at 3.41).", "For the three strongest lines, the sites with at least 15% of the kinetic energy are: S1 (51%) in the A1 line at 315 cm⁻¹; S5 (65%) and Ga (31%) in the A1 line at 388 cm⁻¹; S4 (48%) and Sc (31%) in the A1 line at 320 cm⁻¹. An element's sites are numbered in the structure's order.", "With a least direct gap of only 2.39 eV in r²SCAN, the Raman strengths are rough, and in our test a gap of 1.2 eV gave ZnO the wrong strongest line. They grow fast as a gap narrows, so any error in the gap shows in them, and a laser of 2.33 eV that is near the real gap, or above it, gives other strengths, by resonance."]}, "run_times": {"this_property": ["r²SCAN DFPT Γ-point phonons, permittivity and Born charges with their ground state (18 atoms, 40 k-points, further k-points of its own for the field's response): 88 s on 16 vCPUs (AMD EPYC).", "r²SCAN DFPT Raman tensors and χ⁽²⁾ with their ground state (18 atoms, 24 k-points, 162-point k-mesh for the density and further k-points of its own for the field's response): 6.1 min on 16 vCPUs (Intel Xeon).", "Together these used 2.0 vCPU-hours."]}}